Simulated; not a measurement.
{"formula": "K2ReI2Br4", "space_group": "C2/m", "property": "band gap", "method": {"name": "HSE06, without phonons or spin–orbit coupling", "program": "dft", "known_error": "In our one test on a magnet of a 4d or 5d metal HSE06's gap was about 2 eV wider than the measured one, and in 44 magnetic insulators of 3d metals it missed by 0.7 eV on average."}, "notes": ["Whether the gap is direct is judged in the zone of the magnetic cell, which is twice as large as the crystal's primitive cell and folds its bands.", "Excitations within a partly filled d shell can absorb light far below this gap.", "Spin–orbit coupling, which is left out, may change this gap.", "The remaining notes are on the crystal's structure and ground state.", "The magnetic orders were compared without spin–orbit coupling, which is strong on Re, and can change which is lowest.", "r²SCAN+rVV10 can choose the wrong magnetic order, or give one to a crystal that really has none."], "values": {"band_gap_eV": 2.64, "gap_type": "direct", "least_direct_gap_eV": 2.64, "band_gap_with_spin_orbit_eV": null}, "structure": {"cell": {"a": 13.063, "b": 7.392, "c": 7.538, "beta": 124.43}, "sites": [["K", "4i", 0.2499, 0, 0.7846], ["Re", "2a", 0, 0, 0], ["I", "4i", 0.2488, 0, 0.3155], ["Br", "8j", 0.0326, 0.2401, 0.7991]], "relaxed_in": "r²SCAN+rVV10", "starting_structure": "a calculated one, made by putting other elements into a structure from the Materials Project or the Crystallography Open Database and relaxing it with the learned potential PET-OMat"}, "ground_state": {"method": "r²SCAN+rVV10", "program": "dft", "energy_above_hull_meV_per_atom": 8, "band_gap_eV": 1.74, "band_gap_with_spin_orbit_eV": 1.52, "magnetic_order": "antiferromagnetic"}, "notes_on_the_results": {"notes": ["HSE06 with spin–orbit coupling isn't set up here for magnets. The change that the coupling makes in r²SCAN+rVV10 would leave a gap of 2.42 eV, but what it does to this partly filled shell there needn't hold in HSE06."]}, "run_times": {"this_property": ["HSE06 single point with band energies (18 atoms, 18 k-points, bands at 7 k-points, spin-polarised): 38 s on 32 vCPUs (Intel Xeon)."]}}